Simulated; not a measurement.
{"formula": "V5Se4", "space_group": "C2/m", "property": "surface energy and work function", "of": {"face": "(1 0 0)", "termination": "Se, with V at 0.68 Å beneath it as cut"}, "method": {"name": "r²SCAN on a slab", "program": "dft", "known_error": "In our r²SCAN tests on four faces of Fe and Ni, work functions were 0.25 to 1.0 eV too low, and Fe's mean surface energy matched measurement; other magnets' are untested."}, "notes": ["The slab was started in the crystal's magnetic order, and no other was tried at the face.", "The surface stress is rough: in our test on one face of a metal, it went from 0.8 to 1.9 N/m with the mesh and the thickness.", "The moments are sizes, for each element's outermost atoms, however deep those lie. Each is within a sphere whose radius is about 0.4 of its atom's shortest bond, so a change in that bond at the face changes the value by that alone.", "The cut isn't flat, but goes round some atoms.", "The cut breaks 11.6 V–Se (2.58 to 2.66 Å) and 5.8 V–V (3.31 Å) bonds per nm², for the two new faces together.", "The slab is bare and stoichiometric. A learned potential (PET-OMat) chose its cut and starting positions, from which r²SCAN relaxed it. A reconstruction may have been missed, and no other thickness was tried.", "The remaining notes are on the crystal's structure and ground state.", "r²SCAN can give a metal moments that are too large, or that the real one lacks, and can choose the wrong order.", "r²SCAN's large moments on V made several metals' volumes over 5% too large in our tests."], "caution": "Some of these results are doubtful; see the notes after them.", "structure": {"cell": {"a": 12.833, "b": 3.817, "c": 9.039, "beta": 131.65}, "sites": [["V", "2a", 0, 0, 0], ["V", "4i", 0.3078, 0, 0.6913], ["V", "4i", 0.4053, 0, 0.0726], ["Se", "4i", 0.0652, 0, 0.3389], ["Se", "4i", 0.2629, 0, 0.1904]], "relaxed_in": "r²SCAN", "starting_structure": "a calculated one from the Materials Project", "slab": {"atoms": 36, "thickness_A": 19.2, "surface_cell": {"a": 3.82, "b": 9.04, "gamma": 90.0}}}, "values": {"surface_energy_J_per_m2": 0.6, "work_function_eV": null, "tensile_surface_stress_averaged_over_directions_N_per_m": 0.3, "outer_atoms_move_out_from_slab_middle_A": {"Se": -0.02}, "moment_within_spheres_of_topmost_atoms_μB": {"V": 2.25}, "their_moment_within_spheres_in_the_crystal_μB": {"V": 2.17}}, "ground_state": {"method": "r²SCAN", "program": "dft", "energy_above_hull_meV_per_atom": 63, "magnetic_order": "antiferromagnetic"}, "notes_on_the_results": {"notes": ["The crystal has next to no gap, but the slab has one of 0.31 eV, and its Fermi level is taken at the middle of that. So its levels are unreliable, and aren't given as values.", "The remaining notes are on the crystal's structure and ground state.", "The crystal's relaxation began in space group I4/m with 9 atoms in the primitive cell, and didn't keep that symmetry.", "The ground state's bands, in r²SCAN, touch or overlap only slightly, and that functional can close a real gap."]}, "run_times": {"this_property": ["The learned potential PET-OMat, first guess at the structure, which DFT may not use (18 atoms): 11 s on 4 vCPUs (Intel Xeon).", "The learned potential PET-OMat, screening and relaxations of candidate slabs, 3 runs (at most 96 atoms): from 51 s (1 face) to 2.9 min (16 faces) on 16 vCPUs, summing to 4.9 min.", "r²SCAN relaxation in a fixed cell, 3 runs (36 atoms, spin-polarised, cell with vacuum): from 4.4 min (30 k-points, 6 steps) to 31 min (40 k-points, 4 steps) on 16 vCPUs, summing to 47 min.", "r²SCAN single point, 6 runs (spin-polarised): from 1.8 min (18 atoms, 660 k-points) to 32 min (36 atoms, 90 k-points, cell with vacuum) on 16 vCPUs, summing to 53 min.", "r²SCAN single point with band energies, 3 runs (36 atoms, bands at 21 k-points, spin-polarised, cell with vacuum): from 5.1 min (60 k-points) to 37 min (90 k-points) on 16 vCPUs, summing to 65 min.", "Together these used 45 vCPU-hours.", "These runs were for 3 cuts of its faces together."]}}